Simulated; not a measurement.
{"formula": "Ta4CoCu", "space_group": "P4/mcc", "property": "plasma frequency and Fermi velocity", "method": {"name": "r²SCAN", "program": "The DFT code and BoltzTraP2 26.3.1", "known_error": "In our tests on 28 metals, its plasma frequencies missed the measured ones by 13% in the median and were mostly too high, most of all in the magnets Fe and FeSn, at 1.7 and 2.6 times the measured."}, "notes": ["BoltzTraP2 interpolated the bands from 4807 irreducible k-points. The sums over the Fermi surface are at 300 K, without spin–orbit coupling. The plasma frequency is Drude's, unscreened. All electrons are taken to have one mean free path λ, which isn't calculated. Correlations that make electrons heavier are left out.", "The remaining notes are on the crystal's structure and ground state.", "r²SCAN puts the magnetic metals Cr, Fe and Co too low in energy beside many of their compounds, so one that has been made can seem unstable, most of all where that element is among its competing phases."], "values": {"plasma_frequency_eV": 3.28, "rms_fermi_velocity_1e5_m_per_s": 2.53, "resistivity_times_mean_free_path_1e-16_ohm_m2": 12.5, "lowest_plasma_frequency_eV": 3.07, "highest_plasma_frequency_eV": 3.67, "resistivity_times_mean_free_path_along_best_axis_1e-16_ohm_m2": 9.82, "resistivity_times_mean_free_path_along_worst_axis_1e-16_ohm_m2": 14.5}, "structure": {"cell": {"a": 6.188, "c": 4.907}, "sites": [["Ta", "8m", 0.1515, 0.3338, 0], ["Co", "2a", 0, 0, 0.25], ["Cu", "2c", 0.5, 0.5, 0.25]], "relaxed_in": "r²SCAN", "starting_structure": "a calculated one from the Alexandria database"}, "ground_state": {"method": "r²SCAN", "program": "dft", "energy_above_hull_meV_per_atom": 17, "magnetic_order": "none"}, "notes_on_the_results": {"notes": ["The plasma frequency is 3.07 eV in the ab plane and 3.67 along c, with a root mean square of 3.28. On their own k-mesh, these sums have 1.00 states per eV and atom at the Fermi level.", "The resistivity times λ is 14.5 × 10⁻¹⁶ Ω m² in the ab plane and 9.82 along c, with a harmonic mean of 12.5."]}, "run_times": {"this_property": ["r²SCAN single point with band energies (12 atoms, 250 k-points, bands at 54 k-points): 21 s on 4 vCPUs (AMD EPYC).", "r²SCAN single point with band energies, 15 runs (12 atoms, 250 k-points): from 11 s (bands at 120 k-points) to 37 s (bands at 961 k-points) on 16 vCPUs, summing to 6.2 min.", "BoltzTraP2, band interpolation and Boltzmann transport, 5 runs (12 atoms, 9 bands): from 4 s (54 irreducible k-points) to 24 s (1,782 irreducible k-points) on 4 vCPUs (Intel Xeon), summing to 42 s.", "BoltzTraP2, band interpolation and Boltzmann transport (12 atoms, 9 bands, 4,807 irreducible k-points): 2.4 min on 32 vCPUs (AMD EPYC).", "Together these used 3.0 vCPU-hours."]}}